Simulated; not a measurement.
{"material": "amorphous Ge₂₇As₂₃Se₄₄S₆", "nominal_atomic_percent": {"As": 23.0, "Ge": 27.0, "S": 6.0, "Se": 44.0}, "how_its_cells_were_made": "A learned potential (a NEP) cooled 6 melts of about 100 atoms (starting temperature 1200 K) at 0.7 K/ps, under 0.3 GPa, and another, PET-MAD, annealed them. VASP, in r²SCAN+rVV10 without spin, then relaxed each glass's atoms and volume at 0 K. The melts were cooled under a load, which was chosen to bring six trial glasses near their measured densities. So fast a quench leaves more disorder than a real glass has, and the composition may really crystallise or unmix.", "cell": "Number 4 of 6. One cell's values scatter about the glass's.", "atoms_in_the_cell": {"As": 24, "Ge": 28, "S": 6, "Se": 45}, "structure": {"method": "A learned potential's quench, last relaxed in r²SCAN+rVV10 by our DFT code.", "cubic_cell_side_angstrom": 14.144, "positions_angstrom": {"As": [[9.31, 13.57, 8.74], [9.89, 12.18, 10.67], [9.1, 7.68, 3.38], [7.29, 1.64, 11.48], [2.45, 2.5, 1.36], [11.8, 10.61, 13.35], [5.97, 3.56, 2.08], [4.42, 1.34, 9.72], [12.34, 10.91, 7.82], [3.8, 2.38, 13.42], [9.19, 0.26, 3.86], [9.0, 0.39, 12.9], [1.82, 9.13, 7.52], [0.14, 8.95, 9.36], [12.19, 11.32, 10.28], [5.34, 4.24, 13.92], [5.85, 10.19, 2.92], [1.35, 6.94, 10.24], [11.19, 13.06, 7.3], [7.57, 3.44, 13.15], [11.1, 1.41, 12.01], [2.99, 5.67, 7.34], [12.97, 2.87, 4.27], [10.94, 8.82, 7.59]], "Ge": [[5.23, 10.65, 10.08], [11.59, 7.25, 13.67], [4.67, 7.29, 10.8], [7.17, 9.76, 11.29], [4.02, 11.7, 6.97], [10.16, 12.49, 5.17], [10.65, 3.63, 4.67], [3.43, 4.32, 5.33], [3.39, 1.03, 6.68], [3.33, 10.51, 3.66], [10.86, 7.63, 5.24], [12.22, 1.08, 6.32], [0.69, 7.96, 4.47], [13.47, 13.29, 3.99], [5.04, 11.39, 13.53], [7.17, 6.72, 4.63], [12.58, 4.53, 2.16], [14.06, 12.6, 0.37], [4.3, 5.02, 3.09], [10.39, 1.48, 9.64], [6.59, 12.43, 2.48], [8.05, 5.25, 7.28], [13.76, 0.93, 11.57], [8.16, 9.96, 3.81], [6.47, 8.79, 0.88], [3.31, 3.55, 10.11], [11.63, 3.71, 12.81], [13.6, 6.51, 11.68]], "S": [[0.46, 9.72, 5.79], [3.74, 13.33, 5.45], [0.91, 14.1, 13.24], [4.56, 8.74, 9.08], [2.26, 2.37, 5.3], [11.9, 8.0, 11.57]], "Se": [[1.08, 12.79, 2.47], [11.99, 11.4, 4.06], [5.37, 1.98, 7.58], [1.22, 5.75, 5.58], [12.7, 7.23, 3.7], [7.42, 10.89, 13.36], [2.31, 4.88, 1.78], [6.81, 13.97, 4.27], [7.13, 4.42, 5.09], [2.13, 3.59, 12.15], [8.89, 11.69, 2.2], [7.17, 7.53, 6.84], [8.66, 10.83, 5.96], [12.15, 2.43, 8.39], [9.26, 1.87, 5.7], [6.82, 7.48, 11.8], [5.9, 12.14, 8.37], [4.43, 9.73, 5.8], [5.16, 7.24, 3.34], [5.15, 13.32, 0.76], [12.92, 2.8, 0.39], [2.71, 7.72, 12.07], [9.12, 10.01, 9.99], [10.04, 4.47, 2.6], [4.44, 1.8, 2.54], [2.04, 8.52, 2.66], [8.44, 2.9, 9.77], [0.04, 10.37, 13.66], [5.1, 5.14, 9.84], [10.06, 5.42, 13.51], [3.85, 11.91, 11.56], [8.39, 1.81, 0.61], [12.86, 7.41, 8.16], [11.7, 12.73, 0.45], [13.33, 13.36, 9.82], [4.14, 9.38, 0.2], [2.38, 0.44, 8.76], [12.18, 0.95, 3.03], [13.86, 6.6, 14.05], [12.83, 4.43, 10.89], [2.08, 11.37, 8.31], [10.73, 9.02, 0.8], [0.23, 13.82, 6.08], [1.7, 3.97, 8.41], [10.62, 5.42, 6.39]]}}, "density": {"method": "The volume that VASP's r²SCAN+rVV10 gave after the learned potential's quench.", "known_error": "It was about 4% under the measured density in 32 chalcogenide glasses and films.", "g_per_cm3": 4.45}, "thermal_conductivity": {"method": "Calculated by the harmonic theory of Allen and Feldman, in r²SCAN+rVV10 without spin, by our plane-wave PAW DFT code. That relaxed the cell's atoms again at its volume, to 0.003 eV/Å, and found its force constants by perturbation theory, at 300 eV and Γ. They were interpolated to 4×4×4 wavevectors, with the long-ranged forces of the Born charges. A mode's diffusivity sums its couplings to the others by the heat flux, and we gave that sum's delta function a Gaussian's standard deviation of 0.44 meV, which is four spacings of the lower half of the modes. The modes have Bose–Einstein statistics, and the structure is frozen at every temperature. Anharmonicity, the long free paths of sound waves, any electrons' heat and a film's interfaces are left out.", "known_error": "It usually reads low, and it failed its check on changes. For about 35 chalcogenide glasses and films at room temperature, it gave a median of about 0.75 of the measured value, and 0.6 to 1.15 for eight in ten. Most bulk selenides read about 0.7, as did Ge₂Sb₂Te₅, the best-measured film, while one laboratory's films and two Te-rich glasses mostly read high. It followed the changes among bulk Ge–Ga–Se glasses, but among like tellurides it did worse than assuming none. Other temperatures are unchecked, and many such glasses soften or crystallise below 600 K.", "at_300_k_w_per_m_k": 0.167, "along_x_y_and_z_at_300_k_w_per_m_k": [0.128, 0.183, 0.19], "by_temperature_w_per_m_k": {"100 K": 0.149, "150 K": 0.159, "200 K": 0.163, "250 K": 0.166, "300 K": 0.167, "400 K": 0.168, "500 K": 0.169, "600 K": 0.169}}, "dielectric_response": {"method": "Perturbation theory in r²SCAN+rVV10 by our DFT code, on one shifted k-point, with the ions' part from the harmonic modes at Γ. One soft mode can dominate that part in a cell.", "known_error": "These weren't checked against measurements, and defect levels in a quenched cell's gap can inflate them. In 99 chalcogenide cells the electronic constant was a median 6% above that of a method in VASP, and the static one 9%. In this cell, the program warned that the k-points may be too few for this response.", "electronic_dielectric_constant": 9.78, "static_dielectric_constant": 13.9, "mean_born_charges_e": {"As": 0.41, "Ge": 2.23, "S": -1.75, "Se": -1.38}}, "run_times": ["r²SCAN+rVV10 relaxation, perturbation theory with a field and Allen–Feldman sums in our DFT code (103 atoms): 890 s on 16 vCPUs (AMD EPYC)."]}